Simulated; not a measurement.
{"material": "P6/mmm YSi₂(11-20) on Fm-3m Co₂MnSi(111)", "family": "joints between two conductors", "design": {"substrate": "Co2MnSi", "film": "YSi2 P6/mmm", "fit": 1}, "method": "One abrupt interface between two stoichiometric slabs in vacuum, at 0 K, with the film strained to the substrate. Each crystal was relaxed beforehand in r²SCAN+rVV10 in VASP. The learned potential PET-MAD ranked its faces and endings, and with D3 chose the arrangement, and but for a ferromagnet set the film's thinning and inner displacements and each slab's far face, which DFT holds as they are. r²SCAN+rVV10 in our DFT code (PAW, 480 eV, dipole correction) relaxed up to 6 Å on each side of the interface, and the same atoms of each slab alone, for up to three pairs of endings. The values are those of the pair with the highest work of separation less what its two cuts cost in the potential.", "check_against_measurements": {"summary": "The works were compared with published values for 30 pairs. The 6 pairs of solid elements, whose values rest on estimated surface energies, were 0.27 J/m² off (root mean square), but the 24 of a metal on a carbide, nitride or boride, mostly measured as liquid drops and then raised by 28% (the median by which the solid metals' calculated surface energies exceed their liquids' measured surface tensions), were 1.3 J/m² too high on average, and their differences hardly beat predicting none (1.15 against 1.26 J/m²). The work functions of 41 faces, nearly all of elements, were 0.31 eV off, and 0.11 eV too low on average. Works between other compounds, and the distance, are unchecked. About a fifth of the library was added after this comparison: most of its magnets, ordered alloys and semimetals, every crystal of over 24 atoms, and those with Pr, Nd or a noble gas.", "properties": {"work of separation": {"bar": "missed, with an error in a change of 1.18 J/m², against a bar of 0.45 and 1.44 for predicting no change", "least_change_taken_as_resolved": "1.45 J/m²"}, "contact potential": {"bar": "missed, with an error in a change of 0.41 eV, against a bar of 0.30 and 0.82 for predicting no change", "least_change_taken_as_resolved": "0.45 eV"}}}, "known_limit": "Where a line on other endings gives only their values, their warnings weren't printed. Such an ending may have a field, charge in its bands, next to no gap or rearranged atoms, as about half of those in a test of junctions did.", "warnings": ["Nothing tests whether the two crystals would react, or whether this interface could be grown. Other faces, endings or oxygen contents can give very different values."], "substrate": {"formula": "Co2MnSi", "space_group": "Fm-3m", "lattice_lengths_A": [5.573, 5.573, 5.573], "face": "(111)", "cells_in_the_ending": 1, "outer_planes_before_relaxing": "Co, Mn at 0.8 Å, Co at 1.6 Å, Si at 2.4 Å", "bare_work_function_eV": 3.93}, "film": {"formula": "YSi2", "space_group": "P6/mmm", "lattice_lengths_A": [4.067, 4.067, 3.975], "face": "(11-20)", "cells_in_the_ending": 1, "outer_planes_before_relaxing": "YSi₂, YSi₂ at 2.0 Å", "bare_work_function_eV": 3.79}, "fit": "1 cell of YSi₂(11-20) on 2 of Co₂MnSi(111), with [0001] along [10-1], in 26.9 Å² and 50 atoms; the film is strained by −0.9% and −3.1% in the plane and +2.7% along its normal", "values": {"work_of_separation_J_per_m2": 4.3, "shortest_distance_across_A": 2.22, "contact_potential_eV": -0.14}, "standard_errors": {}, "definitions": {"work_of_separation_J_per_m2": "The energy to part the interface into two relaxed slabs, with the film still strained.", "shortest_distance_across_A": "The shortest distance between an atom of the substrate and one of the film.", "contact_potential_eV": "The film's work function less the substrate's, on the bare faces that join."}, "search": ["the learned potential PET-MAD, with D3's dispersion, relaxed 30 placings of 3 pairs of endings, and has a work of separation of 4.37 J/m² for this one", "Co₂MnSi ends, before relaxing and in one cell of its face, in Co, Mn at 0.8 Å, Co at 1.6 Å, Si at 2.4 Å", "YSi₂ ends, before relaxing and in one cell of its face, in YSi₂, YSi₂ at 2.0 Å", "the potential has no spin, and was given Ni in place of Co", "in the search, ferromagnetic Co₂MnSi kept its bulk's structure throughout"], "other_endings": ["in the same DFT with Co₂MnSi ending in Mn, Co at 0.8 Å, Si at 1.6 Å, Co at 2.4 Å, which ranks 1.01 J/m² behind: contact potential −0.35 eV and work of separation 3.24 J/m²"], "bonding": "shortest distance across 2.22 Å (Si–Co, the film's atom first); contacts within 1.17 times their covalent radii and 0.7 Å of both atoms' shortest: Si–Co 22.3 per nm² at 2.22–2.46 Å, Si–Mn 11.2 per nm² at 2.35–2.60 Å, Y–Co 11.2 per nm² at 2.72–3.35 Å, Y–Mn 3.7 per nm² at 2.90 Å", "structure": {"cell_A": [[3.941, 0.0, 0.0], [0.0, 6.826, 0.0], [0.0, 0.0, 38.4]], "symbols": "Si Co Mn Co Si Co Mn Co Si Co Mn Co Si Co Mn Co Si Co Mn Co Si Co Mn Co Si Co Mn Co Si Co Mn Co Y Si Si Y Si Si Y Si Si Y Si Si Y Si Si Y Si Si", "substrate_atoms": 32, "positions_from_the_learned_potential_A": [[1.97, 1.14, 7.28], [0.0, 2.28, 8.09], [0.0, 0.0, 8.89], [1.97, 1.14, 9.7], [0.0, 2.28, 10.5], [0.0, 0.0, 11.3], [1.97, 1.14, 12.11], [0.0, 2.28, 12.91], [0.0, 0.0, 13.72], [1.97, 1.14, 14.52], [0.0, 2.28, 15.33], [0.0, 0.0, 16.13], [1.97, 1.14, 16.94], [0.0, 2.28, 17.74], [0.0, 0.0, 18.54], [1.97, 1.14, 19.35], [3.94, 4.55, 7.28], [1.97, 5.69, 8.09], [1.97, 3.41, 8.89], [3.94, 4.55, 9.7], [1.97, 5.69, 10.5], [1.97, 3.41, 11.3], [0.0, 4.55, 12.11], [1.97, 5.69, 12.91], [1.97, 3.41, 13.72], [0.0, 4.55, 14.52], [1.97, 5.69, 15.33], [1.97, 3.41, 16.13], [0.0, 4.55, 16.94], [1.97, 5.69, 17.74], [1.97, 3.41, 18.54], [0.0, 4.55, 19.35], [1.96, 1.6, 30.85], [3.93, 3.82, 31.11], [3.93, 6.2, 31.12], [1.96, 5.0, 29.01], [3.93, 0.41, 29.0], [3.93, 2.77, 29.0], [1.96, 1.59, 26.92], [3.93, 3.85, 26.94], [3.93, 6.15, 26.94], [1.96, 4.99, 24.91], [3.94, 0.44, 24.89], [3.93, 2.74, 24.88], [1.96, 1.55, 22.82], [3.93, 3.73, 22.76], [3.93, 6.11, 22.88], [1.96, 4.99, 21.05], [3.93, 0.32, 20.76], [0.01, 2.51, 20.03]], "relaxed_positions_A": [[1.97, 1.14, 7.28], [0.0, 2.28, 8.09], [0.0, 0.0, 8.89], [1.97, 1.14, 9.7], [0.0, 2.28, 10.5], [0.0, 0.0, 11.3], [1.97, 1.14, 12.11], [0.0, 2.28, 12.91], [0.0, 0.0, 13.72], [1.97, 1.14, 14.53], [-0.0, 2.28, 15.32], [-0.0, 0.02, 16.13], [1.97, 1.12, 16.98], [-0.0, 2.28, 17.73], [-0.0, 0.02, 18.51], [1.97, 1.17, 19.7], [3.94, 4.55, 7.28], [1.97, 5.69, 8.09], [1.97, 3.41, 8.89], [3.94, 4.55, 9.7], [1.97, 5.69, 10.5], [1.97, 3.41, 11.3], [0.0, 4.55, 12.11], [1.97, 5.69, 12.91], [1.97, 3.41, 13.72], [-0.0, 4.55, 14.52], [1.97, 5.69, 15.34], [1.97, 3.4, 16.13], [-0.0, 4.57, 16.89], [1.97, 5.69, 17.76], [1.97, 3.38, 18.57], [-0.0, 4.6, 19.18], [1.96, 1.64, 30.88], [3.93, 3.86, 31.15], [3.94, 6.24, 31.15], [1.97, 5.05, 29.04], [3.93, 0.46, 29.04], [3.93, 2.81, 29.04], [1.97, 1.63, 26.95], [3.94, 3.9, 26.98], [3.94, 6.2, 26.98], [1.97, 4.96, 24.97], [3.94, 0.42, 24.9], [3.94, 2.73, 24.93], [1.97, 1.47, 22.92], [3.94, 3.62, 22.77], [3.94, 5.99, 22.93], [1.97, 4.92, 21.03], [3.94, 0.26, 20.85], [-0.0, 2.57, 20.06]], "largest_force_eV_per_A": 0.078}, "run_times": ["structure search with the learned potential PET-MAD and D3 (50 atoms): 148 s on 16 vCPUs (AMD EPYC).", "r²SCAN+rVV10 relaxation of a slab in our DFT code, 5 runs (18 to 50 atoms): 31 to 1,333 s each on 16 vCPUs (AMD EPYC, Intel Xeon).", "r²SCAN+rVV10 single point of a slab in our DFT code, 5 runs (18 to 50 atoms): 38 to 530 s each on 16 vCPUs (AMD EPYC, Intel Xeon)."]}